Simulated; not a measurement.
{"formula": "Ca2MgAu4Sn3", "space_group": "P-4m2", "property": "relaxed structure and formation energy", "method": {"name": "r²SCAN", "program": "our DFT code", "known_error": "On alloys and other crystals with few anions or none in our tests, it missed measured formation enthalpies by 0.05 eV per atom and volumes by 1.5% on average. Its competing phases and elements may have used any of our builds. Put on one zero, their energies agreed within 0.13 meV per atom in nine of ten, but about one magnetic run in fifty ended in another state."}, "notes": ["A learned potential took the relaxation's first steps, and DFT finished it. No distortion of lower symmetry was looked for, except any that an order of spins or orbitals brings, so the crystal may be unstable against one.", "The values with spin–orbit coupling rest on a further run, with no atom moved. All the others leave it out. In our tests on six compounds, our DFT code and VASP differed by 0.01 eV per atom on average in the coupling's effect on the formation energy.", "The hull is built from a list of measured and predicted phases of these elements, in the same method. Most of those were relaxed by a learned potential and then loosely by DFT, which in a few left the potential's cell as it was.", "In our tests the cohesive energies of 22 transition metals missed by 0.4 eV per atom on average, and a compound carries its elements' errors in proportion.", "The states at the Fermi level are averaged over about 0.1 eV.", "A label such as Au1 counts that element's sites, in the structure's order.", "The formation energy is relative to fcc Ca, hcp Mg, fcc Au and grey Sn.", "Our list of phases has no other structure of this formula, so none was compared.", "r²SCAN puts grey tin, the reference for Sn, about 0.1 eV per atom too far below white tin, the metal (against the real difference in Mehl et al., arXiv:2010.07168). So a metal's formation energy can be about 0.1 eV too high for each Sn atom, as our fit to measured intermetallics also finds, with a wide scatter. That changes its energy above the hull only where elemental Sn is a competing phase."], "values": {"formation_energy_eV_per_atom": -0.57, "energy_above_hull_meV_per_atom": 69, "cohesive_energy_eV_per_atom": 3.5, "band_gap_eV": 0.0, "states_at_fermi_level_per_eV_per_atom": 0.41, "unenhanced_sommerfeld_coefficient_mJ_per_K2_per_mol_of_atoms": 0.96, "density_g_per_cm3": 8.8, "volume_Å3_per_atom": 23.56, "magnetic_order": "none", "formation_energy_with_spin_orbit_eV_per_atom": -0.584, "band_gap_with_spin_orbit_eV": 0.0, "states_at_fermi_level_with_spin_orbit_per_eV_per_atom": 0.4, "dimensions_of_bonding": 3, "is_polar": false, "nearest_neighbours_Å": {"Au–Sn": 2.64, "Mg–Au": 2.74, "Ca–Sn": 3.4}, "neighbours": {"Ca": "6 Sn (4 at 3.40 and 2 at 3.78 Å), 8 Au (4 at 3.52 and 4 at 3.54 Å) and 2 Mg at 3.78 Å [1 more Sn at 4.29 Å]", "Mg": "4 Au at 2.74 Å, 4 Sn at 3.20 Å and 4 Ca at 3.78 Å [distorted cuboctahedron]", "Au1 and Au2": "4 Sn at 2.75 Å, 4 Au at 3.20 Å and 4 Ca at 3.54 Å", "Au3": "3 Sn (1 at 2.64 and 2 at 2.74 Å), 2 Mg at 2.74 Å and 4 Ca at 3.52 Å", "Sn1": "4 Au at 2.74 Å, 4 Mg at 3.20 Å and 4 Ca at 3.78 Å [distorted cuboctahedron]", "Sn2": "5 Au (1 at 2.64 and 4 at 2.75 Å) and 4 Ca at 3.40 Å"}, "lowest_mixture_of_other_formulas": [{"formula": "CaAuSn", "space_group": "Pnma", "share_of_atoms": 0.6, "formation_energy_eV_per_atom": -0.802, "structure_is_from": "the Materials Project"}, {"formula": "MgAuSn", "space_group": "F-43m", "share_of_atoms": 0.2, "formation_energy_eV_per_atom": -0.473, "structure_is_from": "the Materials Project"}, {"formula": "MgAu3", "space_group": "Cmcm", "share_of_atoms": 0.133, "formation_energy_eV_per_atom": -0.408, "structure_is_from": "the Materials Project"}, {"formula": "AuSn", "space_group": "P6_3/mmc", "share_of_atoms": 0.067, "formation_energy_eV_per_atom": -0.13, "structure_is_from": "the Materials Project"}], "energy_above_that_mixture_meV_per_atom": 69}, "structure": {"cell": {"a": 4.524, "c": 11.509}, "sites": [["Ca", "2g", 0, 0.5, 0.2631], ["Mg", "1a", 0, 0, 0], ["Au", "1c", 0.5, 0.5, 0.5], ["Au", "1d", 0, 0, 0.5], ["Au", "2g", 0, 0.5, 0.8653], ["Sn", "1b", 0.5, 0.5, 0], ["Sn", "2g", 0, 0.5, 0.636]], "relaxed_in": "r²SCAN", "before_relaxation": {"source": "a calculated one from the Alexandria database", "space_group": "P-4m2", "cell": {"a": 4.597, "c": 11.479}, "sites": [["Ca", "2g", 0, 0.5, 0.266], ["Mg", "1a", 0, 0, 0], ["Au", "1c", 0.5, 0.5, 0.5], ["Au", "1d", 0, 0, 0.5], ["Au", "2g", 0, 0.5, 0.8675], ["Sn", "1b", 0.5, 0.5, 0], ["Sn", "2g", 0, 0.5, 0.6361]]}}, "notes_on_the_results": {"notes": ["No lower state came from starting with parallel spins."]}, "run_times": {"relaxation_and_ground_state": ["The learned potential PET-MAD, first guess at the structure, which DFT may not use (10 atoms): 21 s on 4 vCPUs (Intel Xeon).", "Our DFT code, r²SCAN single point, 5 runs (10 atoms): from 14 s (36 k-points, spin-polarised) to 27 s (384 k-points) on 4 vCPUs (Intel Xeon), summing to 97 s.", "Our DFT code, r²SCAN relaxation, 2 runs (10 atoms): 10 s (196 k-points, 5 steps) and 11 s (384 k-points, 4 steps) on 16 vCPUs (AMD EPYC).", "Our DFT code, r²SCAN single point with band energies (10 atoms, 196 k-points, bands at 111 k-points): 14 s on 16 vCPUs (AMD EPYC).", "Our DFT code, r²SCAN single point with density of states (10 atoms, 147 k-points, 1,176-point k-mesh for the density of states): 11 s on 16 vCPUs (AMD EPYC).", "Our DFT code, r²SCAN+SOC single point with density of states (10 atoms, 147 k-points, 1,176-point k-mesh for the density of states): 34 s on 16 vCPUs (AMD EPYC).", "Together these used 29 vCPU-minutes."]}}